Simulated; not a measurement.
{"formula": "PaSn4S7", "space_group": "Cm", "property": "electric field gradients and quadrupole couplings", "method": {"name": "r²SCAN+rVV10", "program": "dft", "known_error": "In our tests on 74 crystals, 83 quadrupole couplings of various elements lay typically 10% from the measured ones, and within 25% four times in five, though small ones can be far off."}, "notes": ["The gradients are for atoms at rest. Vzz is the tensor's principal value of largest size. A coupling is the size of eQVzz/h, for the isotope's tabulated quadrupole moment Q (Stone, IAEA, INDC(NDS)-0833, 2021). A site's number counts its element's sites in the structure's order.", "Spin–orbit coupling is left out, which can move the gradients at and beside Pa and Sn. In our tests it moved some heavy elements' by next to nothing, and Bi's in Bi₂Se₃ by over half.", "The remaining notes are on the crystal's structure and ground state.", "Few compounds of Pa have been made, so a missing competing phase is likelier than usual."], "caution": "Some of these results are doubtful; see the notes after them.", "values": {"sites": {"Pa": {"Vzz_1e21_V_per_m2": null}, "Sn1": {"Vzz_1e21_V_per_m2": -4.43, "asymmetry": 0.6}, "Sn2": {"Vzz_1e21_V_per_m2": -4.73, "asymmetry": 0.84}, "Sn3": {"Vzz_1e21_V_per_m2": -12.3, "asymmetry": 0.17}, "Sn4": {"Vzz_1e21_V_per_m2": -13.9, "asymmetry": 0.02}, "S1": {"Vzz_1e21_V_per_m2": 3.28, "asymmetry": 0.37, "Vzz_axis": "along c (towards a neighbouring Sn)", "isotope": "33S", "quadrupole_coupling_size_MHz": 5.5, "highest_NQR_line_MHz": 2.81}, "S2": {"Vzz_1e21_V_per_m2": 1.89, "asymmetry": 0.41, "Vzz_axis": "at 68° to its shortest bond (to Pa)", "isotope": "33S", "quadrupole_coupling_size_MHz": 3.18, "highest_NQR_line_MHz": 1.63}, "S3": {"Vzz_1e21_V_per_m2": 4.74, "asymmetry": 0.14, "Vzz_axis": "towards a neighbouring Sn", "isotope": "33S", "quadrupole_coupling_size_MHz": 7.95, "highest_NQR_line_MHz": 3.99}, "S4": {"Vzz_1e21_V_per_m2": 3.47, "asymmetry": 0.3, "Vzz_axis": "along b", "isotope": "33S", "quadrupole_coupling_size_MHz": 5.82, "highest_NQR_line_MHz": 2.95}, "S5": {"Vzz_1e21_V_per_m2": 1.53, "asymmetry": 0.22, "Vzz_axis": "at 57° to its shortest bond (to Pa)", "isotope": "33S", "quadrupole_coupling_size_MHz": 2.57, "highest_NQR_line_MHz": 1.3}, "S6": {"Vzz_1e21_V_per_m2": 3.94, "asymmetry": 0.75, "Vzz_axis": "along b", "isotope": "33S", "quadrupole_coupling_size_MHz": 6.62, "highest_NQR_line_MHz": 3.61}, "S7": {"Vzz_1e21_V_per_m2": -6.81, "asymmetry": 0.39, "Vzz_axis": "towards a neighbouring Pa", "isotope": "33S", "quadrupole_coupling_size_MHz": 11.4, "highest_NQR_line_MHz": 5.85}}}, "structure": {"cell": {"a": 12.702, "b": 4.013, "c": 12.608, "beta": 105.88}, "sites": [["Pa", "2a", 0, 0, 0], ["Sn", "2a", 0.107, 0, 0.4117], ["Sn", "2a", 0.2419, 0, 0.8304], ["Sn", "2a", 0.4396, 0, 0.574], ["Sn", "2a", 0.7861, 0, 0.2507], ["S", "2a", 0.0894, 0, 0.6093], ["S", "2a", 0.1274, 0, 0.2025], ["S", "2a", 0.3793, 0, 0.0431], ["S", "2a", 0.453, 0, 0.3672], ["S", "2a", 0.6141, 0, 0.9544], ["S", "2a", 0.7532, 0, 0.4461], ["S", "2a", 0.8667, 0, 0.7946]], "relaxed_in": "r²SCAN+rVV10", "starting_structure": "a calculated one from the Alexandria database"}, "ground_state": {"method": "r²SCAN+rVV10", "program": "dft", "energy_above_hull_meV_per_atom": 67, "magnetic_order": "none"}, "notes_on_the_results": {"notes": ["In 10²¹ V/m², Vzz comes out as +23.3 (asymmetry 0.57) at Pa. That isn't given as a value, since the f shell may be partly filled, and this calculation can't be relied on for which of its orbitals are filled.", "By Löwdin's projections, S3's p orbital along the axis of Vzz holds 1.44 electrons, and the two across it 1.51 each on average; S6's p orbital along the axis of Vzz holds 1.48 electrons, and the two across it 1.56 each on average; S7's p orbital along the axis of Vzz holds 1.60 electrons, and the two across it 1.46 each on average. These counts move charge from anions to cations, so they compare only between sites with like neighbours, and to about 0.03 electron. In our tests an imbalance of under 0.2 electron followed the gradient poorly.", "At Sn1, Sn2, Sn3 and Sn4, a coarser mesh of k-points may change the gradient by up to a quarter, or by 0.04 × 10²¹ V/m² where it is small.", "Where the asymmetry is near 1, Vzz's sign and axis say little.", "The remaining notes are on the crystal's structure and ground state.", "The ground state's Fermi level lies about 0.3 eV above a gap of about 0.5 eV, with 1 electron between them for every 12 atoms."]}, "run_times": {"this_property": ["r²SCAN+rVV10 single point with electric field gradients, 2 runs (12 atoms): 45 s (288 k-points) and 84 s (735 k-points) on 16 vCPUs (Intel Xeon).", "r²SCAN+rVV10 single point (12 atoms, 288 k-points): 26 s on 16 vCPUs (AMD EPYC).", "Together these used 41 vCPU-minutes."]}}